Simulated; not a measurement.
{"series": "one dangling bond's passivants (at H110, a dangling bond on As, backed by three Ga) in a stack of HfO₂ on GaAs(110), by the passivant", "what_changes": "the passivant", "about": "These values are gathered from the members' own records, and the series may have further members that aren't given here. A pair of members is compared in the methods that have both. The methods disagree on it if two put it in opposite orders, each by more than any stated margin, and it's otherwise too close to tell if one is within that margin. Signs are counted likewise. A percentage is null where the mean size is within the margin. Agreement between methods doesn't show that they're right.", "quantities": [{"quantity": "the binding energy against the free atoms or radicals, in eV, with the Fermi level at mid-gap in GaAs", "methods_and_checks": ["Plane-wave PAW DFT, with waves that fade out about a cutoff of 510 eV and end at 561, the one k-point (¼, ¼, ¼) and 0.01 eV of Gaussian smearing. The meta-GGA r²SCAN and the screened hybrid HSE06 each relaxed all the atoms, at a fixed lattice. The learned potential PET-MAD proposed the forms. Each defect is in its lowest held charge, and a group such as OH is whole unless a note says otherwise. A layer's band edges are calculated apart, in the same functional on a k-mesh, and lined up by the potential at its inner atoms. They are the bulk material's, and lack a thin layer's confinement, though a monolayer's are those of the lone sheet. A crystal's have r²SCAN's shift from spin–orbit coupling, which nothing else has, and a glass's lie in the tails of its bands. Against 10 measured activation energies of H₂'s reaction with dangling bonds and of the H's loss, with zero-point terms, HSE06 was 0.35 eV off on average (16% of their size). That missed our marks, but beat predicting no change between like cases. The others' mean misses were: HISS 0.36 eV (17%), r²SCAN 0.39 eV (18%). At the Si and Ge of a channel, its barriers counted from H₂ in the gas were on average 0.33 eV too low (21%), and its energies to free an H atom 0.48 eV too high (18%). Some of the measured barriers count from H₂ dissolved in the oxide, which could move that first error by 0.1 eV (6%) either way. Those are all in Si, SiGe, SiC or SiO₂, and no other material's, passivant's or step's energy was checked. r²SCAN's anharmonic X–H stretches were on average 2.6% from 12 measured ones, some of them on free surfaces. That failed our check, as it did no better between like cases than predicting no change. Against 10 measured levels of dangling bonds at Si and SiC under SiO₂, HSE06 was 0.58 eV off on average (28% of the gap). That failed our check, as it did no better between like cases than predicting no change. On Si its +1/0 levels were on average 0.31 eV too low (28%), and its 0/−1 levels 0.13 eV too high (12%). On SiC those of a C adatom over a second-layer C, which may not be the measured centre, were 2.01 eV too high (62%). Against 46 measured levels of main-group defects in bulk crystals, placed in the middle of such stacks' channels, HSE06 gave a value for 43, and was 0.13 eV off on average (7% of the gap). That missed our marks, but beat predicting no change between like cases. Against 24 measured levels of transition metals placed likewise, HSE06 was 0.18 eV off on average (13% of the gap). That passed our check. Against 9 measured levels in insulators, which are less surely assigned, HSE06 gave a value for 7, and was 0.54 eV off on average (8% of the insulator's calculated gap), mostly too low. That missed our marks, but beat predicting no change between like cases. Against 36 measured valence offsets at insulators, HSE06 was 0.73 eV off on average (36% of their size), mostly too low. That missed our marks, but beat predicting no change between like cases. HSE06's isotropic hyperfine couplings were a median of 22% from 9 measured ones. That missed our marks, but beat predicting no change between like cases. For HfO₂ on GaAs(110), the HSE06 barrier for holes from GaAs into amorphous HfO₂, as a mean over its interfaces, is 0.92 eV (38%) over the median of 3 laboratories' measurements, which span 0.8 eV. For HfO₂ on GaAs(110), the HSE06 barrier for electrons from the valence edge of GaAs into amorphous HfO₂, as a mean over its interfaces, is 1.04 eV (32%) under one laboratory's measurement. On HfO₂ on GaAs(110): Its faces' As was allowed to bond to the film's metal but not to O, which sets a large dipole. One As atom there is threefold. In HSE06 the film's bands, and probably its defects' levels with them, lie 1.1 eV lower against the channel than on a cation-terminated (001) face, and the barrier for electrons is 1.0 eV in place of 2.1."], "members": [{"member": "Cl", "note": "At mid-gap HSE06 has the charge −1 when bare, and −2 with the passivant. The stack was built round an H atom at this site, so a larger passivant may have less room than one that was there as the insulator grew. In HSE06 the passivant isn't only a cap, as it also bonds to other atoms: in charge 0, Hf198. Such a charge's energies aren't those of one bond. In HSE06's charge −1 the passivant has left the defect's own atoms, and bonds to Hf140 and Hf198. In HSE06's charge −2 the passivant has left the defect's own atoms, and bonds to Hf140 and Hf198. With the passivant: In HSE06's charge −1 and −2 every held start rebonded, so that the defect left the site at which it was made, or spread into the glass. A level to a charge that stayed includes that rearrangement, which needn't be undone when the carrier returns. With the passivant: In r²SCAN charge 0 lies 0.18 eV lower, by its relaxation alone, once the defect has moved to a site nearby, which isn't counted here.", "HSE06": 2.82, "HISS": 2.93, "r²SCAN": 3.17}, {"member": "F", "note": "At mid-gap HSE06 has the charge −1 when bare, and −2 with the passivant. The stack was built round an H atom at this site, so a larger passivant may have less room than one that was there as the insulator grew. In HSE06 the passivant isn't only a cap, as it also bonds to other atoms: in charge 0, Ga21. Such a charge's energies aren't those of one bond. In HSE06's charge −1 the passivant has left the defect's own atoms, and bonds to Hf140 and Hf198. In HSE06's charge −2 the passivant has left the defect's own atoms, and bonds to Hf140 and Hf198. With the passivant: In HSE06's charge −1 and −2 every held start rebonded, so that the defect left the site at which it was made, or spread into the glass. A level to a charge that stayed includes that rearrangement, which needn't be undone when the carrier returns. With the passivant: In r²SCAN charge 0 lies 1.51 eV lower, by its relaxation alone, once the defect has moved to a site nearby, which isn't counted here.", "HSE06": 4.98, "HISS": 5.16, "r²SCAN": 5.34}, {"member": "H", "note": "At mid-gap HSE06 has the charge −1 when bare, and 0 with the passivant. In HSE06's charge −1 the passivant has left the defect's own atoms, and bonds to Hf140 and Hf198. With the passivant: In HSE06's charge −1 every held start rebonded, so that the defect left the site at which it was made, or spread into the glass. A level to a charge that stayed includes that rearrangement, which needn't be undone when the carrier returns. With the passivant: In r²SCAN charge −2 lies 0.94 eV lower, by its relaxation alone, once the defect has moved to a site nearby, which isn't counted here. With the passivant: In HSE06 these atoms have left their sites in the clean stack, by up to 1.6 Å: in charge −2, As12. The energies and levels of such a charge include that rearrangement. With the passivant: In HSE06's charge −1 one of the stack's own H atoms has left its bond (As12–H110), which makes another defect. Its energy and levels include that reaction.", "HSE06": 2.5, "HISS": 2.59, "r²SCAN": 2.5}, {"member": "OH", "note": "At mid-gap HSE06 has the charge −1 when bare, and −2 with the passivant. The stack was built round an H atom at this site, so a larger passivant may have less room than one that was there as the insulator grew. In HSE06 the passivant isn't only a cap, as it also bonds to other atoms: in charge 0, Hf198. Such a charge's energies aren't those of one bond. In HSE06's charge −1 the passivant has left the defect's own atoms, and bonds to Hf140 and Hf198. In HSE06's charge −2 the passivant has left the defect's own atoms, and bonds to Hf140 and Hf198. With the passivant: In HSE06's charge −1 and −2 every held start rebonded, so that the defect left the site at which it was made, or spread into the glass. A level to a charge that stayed includes that rearrangement, which needn't be undone when the carrier returns.", "HSE06": 3.83, "HISS": 4.0, "r²SCAN": 4.14}], "agreement": {"margin": 0.05, "all methods": {"on_each_member's_sign": {"agree": 4, "disagree": 0}, "on_each_pair's_order": {"agree": 6, "disagree": 0}}, "HISS against HSE06": {"on_each_member's_sign": {"agree": 4, "disagree": 0}, "on_each_pair's_order": {"agree": 6, "disagree": 0}, "mean_difference": 0.137, "mean_absolute_difference_as_percent_of_the_mean_size": 3.9, "mean_absolute_difference_in_changes_between_members_as_percent_of_their_mean_size": 3.9}, "r²SCAN against HSE06": {"on_each_member's_sign": {"agree": 4, "disagree": 0}, "on_each_pair's_order": {"agree": 6, "disagree": 0}, "mean_difference": 0.255, "mean_absolute_difference_as_percent_of_the_mean_size": 7.2, "mean_absolute_difference_in_changes_between_members_as_percent_of_their_mean_size": 13.3}}}, {"quantity": "the energy that passivation takes up, in eV, with atoms exchanged with their elements and the Fermi level at mid-gap in GaAs", "methods_and_checks": ["Plane-wave PAW DFT, with waves that fade out about a cutoff of 510 eV and end at 561, the one k-point (¼, ¼, ¼) and 0.01 eV of Gaussian smearing. The meta-GGA r²SCAN and the screened hybrid HSE06 each relaxed all the atoms, at a fixed lattice. The learned potential PET-MAD proposed the forms. Each defect is in its lowest held charge, and a group such as OH is whole unless a note says otherwise. A layer's band edges are calculated apart, in the same functional on a k-mesh, and lined up by the potential at its inner atoms. They are the bulk material's, and lack a thin layer's confinement, though a monolayer's are those of the lone sheet. A crystal's have r²SCAN's shift from spin–orbit coupling, which nothing else has, and a glass's lie in the tails of its bands. Against 10 measured activation energies of H₂'s reaction with dangling bonds and of the H's loss, with zero-point terms, HSE06 was 0.35 eV off on average (16% of their size). That missed our marks, but beat predicting no change between like cases. The others' mean misses were: HISS 0.36 eV (17%), r²SCAN 0.39 eV (18%). At the Si and Ge of a channel, its barriers counted from H₂ in the gas were on average 0.33 eV too low (21%), and its energies to free an H atom 0.48 eV too high (18%). Some of the measured barriers count from H₂ dissolved in the oxide, which could move that first error by 0.1 eV (6%) either way. Those are all in Si, SiGe, SiC or SiO₂, and no other material's, passivant's or step's energy was checked. r²SCAN's anharmonic X–H stretches were on average 2.6% from 12 measured ones, some of them on free surfaces. That failed our check, as it did no better between like cases than predicting no change. Against 10 measured levels of dangling bonds at Si and SiC under SiO₂, HSE06 was 0.58 eV off on average (28% of the gap). That failed our check, as it did no better between like cases than predicting no change. On Si its +1/0 levels were on average 0.31 eV too low (28%), and its 0/−1 levels 0.13 eV too high (12%). On SiC those of a C adatom over a second-layer C, which may not be the measured centre, were 2.01 eV too high (62%). Against 46 measured levels of main-group defects in bulk crystals, placed in the middle of such stacks' channels, HSE06 gave a value for 43, and was 0.13 eV off on average (7% of the gap). That missed our marks, but beat predicting no change between like cases. Against 24 measured levels of transition metals placed likewise, HSE06 was 0.18 eV off on average (13% of the gap). That passed our check. Against 9 measured levels in insulators, which are less surely assigned, HSE06 gave a value for 7, and was 0.54 eV off on average (8% of the insulator's calculated gap), mostly too low. That missed our marks, but beat predicting no change between like cases. Against 36 measured valence offsets at insulators, HSE06 was 0.73 eV off on average (36% of their size), mostly too low. That missed our marks, but beat predicting no change between like cases. HSE06's isotropic hyperfine couplings were a median of 22% from 9 measured ones. That missed our marks, but beat predicting no change between like cases. For HfO₂ on GaAs(110), the HSE06 barrier for holes from GaAs into amorphous HfO₂, as a mean over its interfaces, is 0.92 eV (38%) over the median of 3 laboratories' measurements, which span 0.8 eV. For HfO₂ on GaAs(110), the HSE06 barrier for electrons from the valence edge of GaAs into amorphous HfO₂, as a mean over its interfaces, is 1.04 eV (32%) under one laboratory's measurement. On HfO₂ on GaAs(110): Its faces' As was allowed to bond to the film's metal but not to O, which sets a large dipole. One As atom there is threefold. In HSE06 the film's bands, and probably its defects' levels with them, lie 1.1 eV lower against the channel than on a cation-terminated (001) face, and the barrier for electrons is 1.0 eV in place of 2.1."], "members": [{"member": "Cl", "note": "At mid-gap HSE06 has the charge −1 when bare, and −2 with the passivant. The stack was built round an H atom at this site, so a larger passivant may have less room than one that was there as the insulator grew. In HSE06 the passivant isn't only a cap, as it also bonds to other atoms: in charge 0, Hf198. Such a charge's energies aren't those of one bond. In HSE06's charge −1 the passivant has left the defect's own atoms, and bonds to Hf140 and Hf198. In HSE06's charge −2 the passivant has left the defect's own atoms, and bonds to Hf140 and Hf198. With the passivant: In HSE06's charge −1 and −2 every held start rebonded, so that the defect left the site at which it was made, or spread into the glass. A level to a charge that stayed includes that rearrangement, which needn't be undone when the carrier returns. With the passivant: In r²SCAN charge 0 lies 0.18 eV lower, by its relaxation alone, once the defect has moved to a site nearby, which isn't counted here.", "HSE06": -1.52, "HISS": -1.73, "r²SCAN": -1.87}, {"member": "F", "note": "At mid-gap HSE06 has the charge −1 when bare, and −2 with the passivant. The stack was built round an H atom at this site, so a larger passivant may have less room than one that was there as the insulator grew. In HSE06 the passivant isn't only a cap, as it also bonds to other atoms: in charge 0, Ga21. Such a charge's energies aren't those of one bond. In HSE06's charge −1 the passivant has left the defect's own atoms, and bonds to Hf140 and Hf198. In HSE06's charge −2 the passivant has left the defect's own atoms, and bonds to Hf140 and Hf198. With the passivant: In HSE06's charge −1 and −2 every held start rebonded, so that the defect left the site at which it was made, or spread into the glass. A level to a charge that stayed includes that rearrangement, which needn't be undone when the carrier returns. With the passivant: In r²SCAN charge 0 lies 1.51 eV lower, by its relaxation alone, once the defect has moved to a site nearby, which isn't counted here.", "HSE06": -4.2, "HISS": -4.51, "r²SCAN": -4.48}, {"member": "H", "note": "At mid-gap HSE06 has the charge −1 when bare, and 0 with the passivant. In HSE06's charge −1 the passivant has left the defect's own atoms, and bonds to Hf140 and Hf198. With the passivant: In HSE06's charge −1 every held start rebonded, so that the defect left the site at which it was made, or spread into the glass. A level to a charge that stayed includes that rearrangement, which needn't be undone when the carrier returns. With the passivant: In r²SCAN charge −2 lies 0.94 eV lower, by its relaxation alone, once the defect has moved to a site nearby, which isn't counted here. With the passivant: In HSE06 these atoms have left their sites in the clean stack, by up to 1.6 Å: in charge −2, As12. The energies and levels of such a charge include that rearrangement. With the passivant: In HSE06's charge −1 one of the stack's own H atoms has left its bond (As12–H110), which makes another defect. Its energy and levels include that reaction.", "HSE06": -0.23, "HISS": -0.33, "r²SCAN": -0.16}, {"member": "O in place of the As", "note": "At mid-gap HSE06 has the charge −1 when bare, and 0 with the passivant. With the passivant: In HSE06's charge −2 every held start rebonded, so that the defect left the site at which it was made, or spread into the glass. A level to a charge that stayed includes that rearrangement, which needn't be undone when the carrier returns. With the passivant: In HSE06 these atoms have left their sites in the clean stack, by up to 1.7 Å: in charge 0 and −1, O218. The energies and levels of such a charge include that rearrangement. With the passivant: In HSE06's charge 0 and −1 the substitute has changed its bonds, so that the defect left the site at which it was made. Such a charge's energies and levels include that rearrangement.", "HSE06": -2.26, "HISS": -2.31, "r²SCAN": -2.44}, {"member": "OH", "note": "At mid-gap HSE06 has the charge −1 when bare, and −2 with the passivant. The stack was built round an H atom at this site, so a larger passivant may have less room than one that was there as the insulator grew. In HSE06 the passivant isn't only a cap, as it also bonds to other atoms: in charge 0, Hf198. Such a charge's energies aren't those of one bond. In HSE06's charge −1 the passivant has left the defect's own atoms, and bonds to Hf140 and Hf198. In HSE06's charge −2 the passivant has left the defect's own atoms, and bonds to Hf140 and Hf198. With the passivant: In HSE06's charge −1 and −2 every held start rebonded, so that the defect left the site at which it was made, or spread into the glass. A level to a charge that stayed includes that rearrangement, which needn't be undone when the carrier returns.", "HSE06": -3.44, "HISS": -3.77, "r²SCAN": -3.69}], "agreement": {"margin": 0.05, "all methods": {"on_each_member's_sign": {"agree": 5, "disagree": 0}, "on_each_pair's_order": {"agree": 10, "disagree": 0}}, "HISS against HSE06": {"on_each_member's_sign": {"agree": 5, "disagree": 0}, "on_each_pair's_order": {"agree": 10, "disagree": 0}, "mean_difference": -0.2, "mean_absolute_difference_as_percent_of_the_mean_size": 8.6, "mean_absolute_difference_in_changes_between_members_as_percent_of_their_mean_size": 7.8}, "r²SCAN against HSE06": {"on_each_member's_sign": {"agree": 5, "disagree": 0}, "on_each_pair's_order": {"agree": 10, "disagree": 0}, "mean_difference": -0.198, "mean_absolute_difference_as_percent_of_the_mean_size": 9.7, "mean_absolute_difference_in_changes_between_members_as_percent_of_their_mean_size": 9.5}}}, {"quantity": "the level 0/−1 with the passivant, in eV over the valence edge of GaAs", "methods_and_checks": ["Plane-wave PAW DFT, with waves that fade out about a cutoff of 510 eV and end at 561, the one k-point (¼, ¼, ¼) and 0.01 eV of Gaussian smearing. The meta-GGA r²SCAN and the screened hybrid HSE06 each relaxed all the atoms, at a fixed lattice. The learned potential PET-MAD proposed the forms. Each defect is in its lowest held charge, and a group such as OH is whole unless a note says otherwise. A layer's band edges are calculated apart, in the same functional on a k-mesh, and lined up by the potential at its inner atoms. They are the bulk material's, and lack a thin layer's confinement, though a monolayer's are those of the lone sheet. A crystal's have r²SCAN's shift from spin–orbit coupling, which nothing else has, and a glass's lie in the tails of its bands. Against 10 measured activation energies of H₂'s reaction with dangling bonds and of the H's loss, with zero-point terms, HSE06 was 0.35 eV off on average (16% of their size). That missed our marks, but beat predicting no change between like cases. The others' mean misses were: HISS 0.36 eV (17%), r²SCAN 0.39 eV (18%). At the Si and Ge of a channel, its barriers counted from H₂ in the gas were on average 0.33 eV too low (21%), and its energies to free an H atom 0.48 eV too high (18%). Some of the measured barriers count from H₂ dissolved in the oxide, which could move that first error by 0.1 eV (6%) either way. Those are all in Si, SiGe, SiC or SiO₂, and no other material's, passivant's or step's energy was checked. r²SCAN's anharmonic X–H stretches were on average 2.6% from 12 measured ones, some of them on free surfaces. That failed our check, as it did no better between like cases than predicting no change. Against 10 measured levels of dangling bonds at Si and SiC under SiO₂, HSE06 was 0.58 eV off on average (28% of the gap). That failed our check, as it did no better between like cases than predicting no change. On Si its +1/0 levels were on average 0.31 eV too low (28%), and its 0/−1 levels 0.13 eV too high (12%). On SiC those of a C adatom over a second-layer C, which may not be the measured centre, were 2.01 eV too high (62%). Against 46 measured levels of main-group defects in bulk crystals, placed in the middle of such stacks' channels, HSE06 gave a value for 43, and was 0.13 eV off on average (7% of the gap). That missed our marks, but beat predicting no change between like cases. Against 24 measured levels of transition metals placed likewise, HSE06 was 0.18 eV off on average (13% of the gap). That passed our check. Against 9 measured levels in insulators, which are less surely assigned, HSE06 gave a value for 7, and was 0.54 eV off on average (8% of the insulator's calculated gap), mostly too low. That missed our marks, but beat predicting no change between like cases. Against 36 measured valence offsets at insulators, HSE06 was 0.73 eV off on average (36% of their size), mostly too low. That missed our marks, but beat predicting no change between like cases. HSE06's isotropic hyperfine couplings were a median of 22% from 9 measured ones. That missed our marks, but beat predicting no change between like cases. For HfO₂ on GaAs(110), the HSE06 barrier for holes from GaAs into amorphous HfO₂, as a mean over its interfaces, is 0.92 eV (38%) over the median of 3 laboratories' measurements, which span 0.8 eV. For HfO₂ on GaAs(110), the HSE06 barrier for electrons from the valence edge of GaAs into amorphous HfO₂, as a mean over its interfaces, is 1.04 eV (32%) under one laboratory's measurement. On HfO₂ on GaAs(110): Its faces' As was allowed to bond to the film's metal but not to O, which sets a large dipole. One As atom there is threefold. In HSE06 the film's bands, and probably its defects' levels with them, lie 1.1 eV lower against the channel than on a cation-terminated (001) face, and the barrier for electrons is 1.0 eV in place of 2.1."], "members": [{"member": "Cl", "note": "The stack was built round an H atom at this site, so a larger passivant may have less room than one that was there as the insulator grew. In HSE06 the passivant isn't only a cap, as it also bonds to other atoms: in charge 0, Hf198. Such a charge's energies aren't those of one bond. In HSE06's charge −1 the passivant has left the defect's own atoms, and bonds to Hf140 and Hf198. In HSE06's charge −2 the passivant has left the defect's own atoms, and bonds to Hf140 and Hf198. With the passivant: In HSE06's charge −1 and −2 every held start rebonded, so that the defect left the site at which it was made, or spread into the glass. A level to a charge that stayed includes that rearrangement, which needn't be undone when the carrier returns. With the passivant: In r²SCAN charge 0 lies 0.18 eV lower, by its relaxation alone, once the defect has moved to a site nearby, which isn't counted here.", "HSE06": -0.23, "HISS": -0.18, "TASK": -0.5, "r²SCAN": -0.54}, {"member": "F", "note": "The stack was built round an H atom at this site, so a larger passivant may have less room than one that was there as the insulator grew. In HSE06 the passivant isn't only a cap, as it also bonds to other atoms: in charge 0, Ga21. Such a charge's energies aren't those of one bond. In HSE06's charge −1 the passivant has left the defect's own atoms, and bonds to Hf140 and Hf198. In HSE06's charge −2 the passivant has left the defect's own atoms, and bonds to Hf140 and Hf198. With the passivant: In HSE06's charge −1 and −2 every held start rebonded, so that the defect left the site at which it was made, or spread into the glass. A level to a charge that stayed includes that rearrangement, which needn't be undone when the carrier returns. With the passivant: In r²SCAN charge 0 lies 1.51 eV lower, by its relaxation alone, once the defect has moved to a site nearby, which isn't counted here.", "HSE06": -1.54, "HISS": -1.51, "TASK": -1.98, "r²SCAN": -1.87}, {"member": "H", "note": "In HSE06 these two charges are never the lowest together. In HSE06's charge −1 the passivant has left the defect's own atoms, and bonds to Hf140 and Hf198. With the passivant: In HSE06's charge −1 every held start rebonded, so that the defect left the site at which it was made, or spread into the glass. A level to a charge that stayed includes that rearrangement, which needn't be undone when the carrier returns. With the passivant: In r²SCAN charge −2 lies 0.94 eV lower, by its relaxation alone, once the defect has moved to a site nearby, which isn't counted here. With the passivant: In HSE06 these atoms have left their sites in the clean stack, by up to 1.6 Å: in charge −2, As12. The energies and levels of such a charge include that rearrangement. With the passivant: In HSE06's charge −1 one of the stack's own H atoms has left its bond (As12–H110), which makes another defect. Its energy and levels include that reaction.", "HSE06": 1.58, "HISS": 1.77, "TASK": 1.52, "r²SCAN": 1.23}, {"member": "O in place of the As", "note": "In HSE06 these two charges are never the lowest together. With the passivant: In HSE06's charge −2 every held start rebonded, so that the defect left the site at which it was made, or spread into the glass. A level to a charge that stayed includes that rearrangement, which needn't be undone when the carrier returns. With the passivant: In HSE06 these atoms have left their sites in the clean stack, by up to 1.7 Å: in charge 0 and −1, O218. The energies and levels of such a charge include that rearrangement. With the passivant: In HSE06's charge 0 and −1 the substitute has changed its bonds, so that the defect left the site at which it was made. Such a charge's energies and levels include that rearrangement.", "HSE06": 0.97, "HISS": 1.2, "TASK": 0.76, "r²SCAN": 0.67}, {"member": "OH", "note": "The stack was built round an H atom at this site, so a larger passivant may have less room than one that was there as the insulator grew. In HSE06 the passivant isn't only a cap, as it also bonds to other atoms: in charge 0, Hf198. Such a charge's energies aren't those of one bond. In HSE06's charge −1 the passivant has left the defect's own atoms, and bonds to Hf140 and Hf198. In HSE06's charge −2 the passivant has left the defect's own atoms, and bonds to Hf140 and Hf198. With the passivant: In HSE06's charge −1 and −2 every held start rebonded, so that the defect left the site at which it was made, or spread into the glass. A level to a charge that stayed includes that rearrangement, which needn't be undone when the carrier returns.", "HSE06": -0.32, "HISS": -0.3, "TASK": -0.7, "r²SCAN": -0.68}], "agreement": {"margin": 0.05, "HISS against HSE06": {"on_each_member's_sign": {"agree": 5, "disagree": 0}, "on_each_pair's_order": {"agree": 10, "disagree": 0}, "mean_difference": 0.104, "mean_absolute_difference_as_percent_of_the_mean_size": 11.2, "mean_absolute_difference_in_changes_between_members_as_percent_of_their_mean_size": 7.7}, "TASK against HSE06": {"on_each_member's_sign": {"agree": 5, "disagree": 0}, "on_each_pair's_order": {"agree": 10, "disagree": 0}, "mean_difference": -0.272, "mean_absolute_difference_as_percent_of_the_mean_size": 29.3, "mean_absolute_difference_in_changes_between_members_as_percent_of_their_mean_size": 12.4}, "r²SCAN against HSE06": {"on_each_member's_sign": {"agree": 5, "disagree": 0}, "on_each_pair's_order": {"agree": 10, "disagree": 0}, "mean_difference": -0.33, "mean_absolute_difference_as_percent_of_the_mean_size": 35.6, "mean_absolute_difference_in_changes_between_members_as_percent_of_their_mean_size": 2.1}}}, {"quantity": "the level −1/−2 with the passivant, in eV over the valence edge of GaAs", "methods_and_checks": ["Plane-wave PAW DFT, with waves that fade out about a cutoff of 510 eV and end at 561, the one k-point (¼, ¼, ¼) and 0.01 eV of Gaussian smearing. The meta-GGA r²SCAN and the screened hybrid HSE06 each relaxed all the atoms, at a fixed lattice. The learned potential PET-MAD proposed the forms. Each defect is in its lowest held charge, and a group such as OH is whole unless a note says otherwise. A layer's band edges are calculated apart, in the same functional on a k-mesh, and lined up by the potential at its inner atoms. They are the bulk material's, and lack a thin layer's confinement, though a monolayer's are those of the lone sheet. A crystal's have r²SCAN's shift from spin–orbit coupling, which nothing else has, and a glass's lie in the tails of its bands. Against 10 measured activation energies of H₂'s reaction with dangling bonds and of the H's loss, with zero-point terms, HSE06 was 0.35 eV off on average (16% of their size). That missed our marks, but beat predicting no change between like cases. The others' mean misses were: HISS 0.36 eV (17%), r²SCAN 0.39 eV (18%). At the Si and Ge of a channel, its barriers counted from H₂ in the gas were on average 0.33 eV too low (21%), and its energies to free an H atom 0.48 eV too high (18%). Some of the measured barriers count from H₂ dissolved in the oxide, which could move that first error by 0.1 eV (6%) either way. Those are all in Si, SiGe, SiC or SiO₂, and no other material's, passivant's or step's energy was checked. r²SCAN's anharmonic X–H stretches were on average 2.6% from 12 measured ones, some of them on free surfaces. That failed our check, as it did no better between like cases than predicting no change. Against 10 measured levels of dangling bonds at Si and SiC under SiO₂, HSE06 was 0.58 eV off on average (28% of the gap). That failed our check, as it did no better between like cases than predicting no change. On Si its +1/0 levels were on average 0.31 eV too low (28%), and its 0/−1 levels 0.13 eV too high (12%). On SiC those of a C adatom over a second-layer C, which may not be the measured centre, were 2.01 eV too high (62%). Against 46 measured levels of main-group defects in bulk crystals, placed in the middle of such stacks' channels, HSE06 gave a value for 43, and was 0.13 eV off on average (7% of the gap). That missed our marks, but beat predicting no change between like cases. Against 24 measured levels of transition metals placed likewise, HSE06 was 0.18 eV off on average (13% of the gap). That passed our check. Against 9 measured levels in insulators, which are less surely assigned, HSE06 gave a value for 7, and was 0.54 eV off on average (8% of the insulator's calculated gap), mostly too low. That missed our marks, but beat predicting no change between like cases. Against 36 measured valence offsets at insulators, HSE06 was 0.73 eV off on average (36% of their size), mostly too low. That missed our marks, but beat predicting no change between like cases. HSE06's isotropic hyperfine couplings were a median of 22% from 9 measured ones. That missed our marks, but beat predicting no change between like cases. For HfO₂ on GaAs(110), the HSE06 barrier for holes from GaAs into amorphous HfO₂, as a mean over its interfaces, is 0.92 eV (38%) over the median of 3 laboratories' measurements, which span 0.8 eV. For HfO₂ on GaAs(110), the HSE06 barrier for electrons from the valence edge of GaAs into amorphous HfO₂, as a mean over its interfaces, is 1.04 eV (32%) under one laboratory's measurement. On HfO₂ on GaAs(110): Its faces' As was allowed to bond to the film's metal but not to O, which sets a large dipole. One As atom there is threefold. In HSE06 the film's bands, and probably its defects' levels with them, lie 1.1 eV lower against the channel than on a cation-terminated (001) face, and the barrier for electrons is 1.0 eV in place of 2.1."], "members": [{"member": "Cl", "note": "The stack was built round an H atom at this site, so a larger passivant may have less room than one that was there as the insulator grew. In HSE06 the passivant isn't only a cap, as it also bonds to other atoms: in charge 0, Hf198. Such a charge's energies aren't those of one bond. In HSE06's charge −1 the passivant has left the defect's own atoms, and bonds to Hf140 and Hf198. In HSE06's charge −2 the passivant has left the defect's own atoms, and bonds to Hf140 and Hf198. With the passivant: In HSE06's charge −1 and −2 every held start rebonded, so that the defect left the site at which it was made, or spread into the glass. A level to a charge that stayed includes that rearrangement, which needn't be undone when the carrier returns. With the passivant: In r²SCAN charge 0 lies 0.18 eV lower, by its relaxation alone, once the defect has moved to a site nearby, which isn't counted here.", "HSE06": 0.45, "HISS": 0.67, "TASK": 0.38, "r²SCAN": 0.23}, {"member": "F", "note": "The stack was built round an H atom at this site, so a larger passivant may have less room than one that was there as the insulator grew. In HSE06 the passivant isn't only a cap, as it also bonds to other atoms: in charge 0, Ga21. Such a charge's energies aren't those of one bond. In HSE06's charge −1 the passivant has left the defect's own atoms, and bonds to Hf140 and Hf198. In HSE06's charge −2 the passivant has left the defect's own atoms, and bonds to Hf140 and Hf198. With the passivant: In HSE06's charge −1 and −2 every held start rebonded, so that the defect left the site at which it was made, or spread into the glass. A level to a charge that stayed includes that rearrangement, which needn't be undone when the carrier returns. With the passivant: In r²SCAN charge 0 lies 1.51 eV lower, by its relaxation alone, once the defect has moved to a site nearby, which isn't counted here.", "HSE06": 0.33, "HISS": 0.54, "TASK": 0.28, "r²SCAN": 0.13}, {"member": "H", "note": "In HSE06 these two charges are never the lowest together. In HSE06's charge −1 the passivant has left the defect's own atoms, and bonds to Hf140 and Hf198. With the passivant: In HSE06's charge −1 every held start rebonded, so that the defect left the site at which it was made, or spread into the glass. A level to a charge that stayed includes that rearrangement, which needn't be undone when the carrier returns. With the passivant: In r²SCAN charge −2 lies 0.94 eV lower, by its relaxation alone, once the defect has moved to a site nearby, which isn't counted here. With the passivant: In HSE06 these atoms have left their sites in the clean stack, by up to 1.6 Å: in charge −2, As12. The energies and levels of such a charge include that rearrangement. With the passivant: In HSE06's charge −1 one of the stack's own H atoms has left its bond (As12–H110), which makes another defect. Its energy and levels include that reaction.", "HSE06": 1.34, "HISS": 1.71, "TASK": 1.45, "r²SCAN": 1.06}, {"member": "O in place of the As", "note": "In HSE06 these two charges are never the lowest together. With the passivant: In HSE06's charge −2 every held start rebonded, so that the defect left the site at which it was made, or spread into the glass. A level to a charge that stayed includes that rearrangement, which needn't be undone when the carrier returns. With the passivant: In HSE06 these atoms have left their sites in the clean stack, by up to 1.7 Å: in charge 0 and −1, O218. The energies and levels of such a charge include that rearrangement. With the passivant: In HSE06's charge 0 and −1 the substitute has changed its bonds, so that the defect left the site at which it was made. Such a charge's energies and levels include that rearrangement.", "HSE06": 0.3, "HISS": 0.59, "TASK": 0.12, "r²SCAN": 0.08}, {"member": "OH", "note": "The stack was built round an H atom at this site, so a larger passivant may have less room than one that was there as the insulator grew. In HSE06 the passivant isn't only a cap, as it also bonds to other atoms: in charge 0, Hf198. Such a charge's energies aren't those of one bond. In HSE06's charge −1 the passivant has left the defect's own atoms, and bonds to Hf140 and Hf198. In HSE06's charge −2 the passivant has left the defect's own atoms, and bonds to Hf140 and Hf198. With the passivant: In HSE06's charge −1 and −2 every held start rebonded, so that the defect left the site at which it was made, or spread into the glass. A level to a charge that stayed includes that rearrangement, which needn't be undone when the carrier returns.", "HSE06": 0.28, "HISS": 0.49, "TASK": 0.22, "r²SCAN": 0.08}], "agreement": {"margin": 0.05, "HISS against HSE06": {"on_each_member's_sign": {"agree": 5, "disagree": 0}, "on_each_pair's_order": {"agree": 7, "disagree": 0, "too_close_to_tell": 3}, "mean_difference": 0.26, "mean_absolute_difference_as_percent_of_the_mean_size": 48.1, "mean_absolute_difference_in_changes_between_members_as_percent_of_their_mean_size": 17.6}, "TASK against HSE06": {"on_each_member's_sign": {"agree": 5, "disagree": 0}, "on_each_pair's_order": {"agree": 7, "disagree": 0, "too_close_to_tell": 3}, "mean_difference": -0.05, "mean_absolute_difference_as_percent_of_the_mean_size": 17.4, "mean_absolute_difference_in_changes_between_members_as_percent_of_their_mean_size": 26.4}, "r²SCAN against HSE06": {"on_each_member's_sign": {"agree": 5, "disagree": 0}, "on_each_pair's_order": {"agree": 7, "disagree": 0, "too_close_to_tell": 3}, "mean_difference": -0.224, "mean_absolute_difference_as_percent_of_the_mean_size": 41.5, "mean_absolute_difference_in_changes_between_members_as_percent_of_their_mean_size": 7.9}}}, {"quantity": "the level 0/−2 with the passivant, in eV over the valence edge of GaAs", "methods_and_checks": ["Plane-wave PAW DFT, with waves that fade out about a cutoff of 510 eV and end at 561, the one k-point (¼, ¼, ¼) and 0.01 eV of Gaussian smearing. The meta-GGA r²SCAN and the screened hybrid HSE06 each relaxed all the atoms, at a fixed lattice. The learned potential PET-MAD proposed the forms. Each defect is in its lowest held charge, and a group such as OH is whole unless a note says otherwise. A layer's band edges are calculated apart, in the same functional on a k-mesh, and lined up by the potential at its inner atoms. They are the bulk material's, and lack a thin layer's confinement, though a monolayer's are those of the lone sheet. A crystal's have r²SCAN's shift from spin–orbit coupling, which nothing else has, and a glass's lie in the tails of its bands. Against 10 measured activation energies of H₂'s reaction with dangling bonds and of the H's loss, with zero-point terms, HSE06 was 0.35 eV off on average (16% of their size). That missed our marks, but beat predicting no change between like cases. The others' mean misses were: HISS 0.36 eV (17%), r²SCAN 0.39 eV (18%). At the Si and Ge of a channel, its barriers counted from H₂ in the gas were on average 0.33 eV too low (21%), and its energies to free an H atom 0.48 eV too high (18%). Some of the measured barriers count from H₂ dissolved in the oxide, which could move that first error by 0.1 eV (6%) either way. Those are all in Si, SiGe, SiC or SiO₂, and no other material's, passivant's or step's energy was checked. r²SCAN's anharmonic X–H stretches were on average 2.6% from 12 measured ones, some of them on free surfaces. That failed our check, as it did no better between like cases than predicting no change. Against 10 measured levels of dangling bonds at Si and SiC under SiO₂, HSE06 was 0.58 eV off on average (28% of the gap). That failed our check, as it did no better between like cases than predicting no change. On Si its +1/0 levels were on average 0.31 eV too low (28%), and its 0/−1 levels 0.13 eV too high (12%). On SiC those of a C adatom over a second-layer C, which may not be the measured centre, were 2.01 eV too high (62%). Against 46 measured levels of main-group defects in bulk crystals, placed in the middle of such stacks' channels, HSE06 gave a value for 43, and was 0.13 eV off on average (7% of the gap). That missed our marks, but beat predicting no change between like cases. Against 24 measured levels of transition metals placed likewise, HSE06 was 0.18 eV off on average (13% of the gap). That passed our check. Against 9 measured levels in insulators, which are less surely assigned, HSE06 gave a value for 7, and was 0.54 eV off on average (8% of the insulator's calculated gap), mostly too low. That missed our marks, but beat predicting no change between like cases. Against 36 measured valence offsets at insulators, HSE06 was 0.73 eV off on average (36% of their size), mostly too low. That missed our marks, but beat predicting no change between like cases. HSE06's isotropic hyperfine couplings were a median of 22% from 9 measured ones. That missed our marks, but beat predicting no change between like cases. For HfO₂ on GaAs(110), the HSE06 barrier for holes from GaAs into amorphous HfO₂, as a mean over its interfaces, is 0.92 eV (38%) over the median of 3 laboratories' measurements, which span 0.8 eV. For HfO₂ on GaAs(110), the HSE06 barrier for electrons from the valence edge of GaAs into amorphous HfO₂, as a mean over its interfaces, is 1.04 eV (32%) under one laboratory's measurement. On HfO₂ on GaAs(110): Its faces' As was allowed to bond to the film's metal but not to O, which sets a large dipole. One As atom there is threefold. In HSE06 the film's bands, and probably its defects' levels with them, lie 1.1 eV lower against the channel than on a cation-terminated (001) face, and the barrier for electrons is 1.0 eV in place of 2.1."], "members": [{"member": "H", "note": "In HSE06's charge −1 the passivant has left the defect's own atoms, and bonds to Hf140 and Hf198. With the passivant: In HSE06's charge −1 every held start rebonded, so that the defect left the site at which it was made, or spread into the glass. A level to a charge that stayed includes that rearrangement, which needn't be undone when the carrier returns. With the passivant: In r²SCAN charge −2 lies 0.94 eV lower, by its relaxation alone, once the defect has moved to a site nearby, which isn't counted here. With the passivant: In HSE06 these atoms have left their sites in the clean stack, by up to 1.6 Å: in charge −2, As12. The energies and levels of such a charge include that rearrangement. With the passivant: In HSE06's charge −1 one of the stack's own H atoms has left its bond (As12–H110), which makes another defect. Its energy and levels include that reaction.", "HSE06": 1.46, "HISS": 1.74, "TASK": 1.48, "r²SCAN": 1.14}, {"member": "O in place of the As", "note": "With the passivant: In HSE06's charge −2 every held start rebonded, so that the defect left the site at which it was made, or spread into the glass. A level to a charge that stayed includes that rearrangement, which needn't be undone when the carrier returns. With the passivant: In HSE06 these atoms have left their sites in the clean stack, by up to 1.7 Å: in charge 0 and −1, O218. The energies and levels of such a charge include that rearrangement. With the passivant: In HSE06's charge 0 and −1 the substitute has changed its bonds, so that the defect left the site at which it was made. Such a charge's energies and levels include that rearrangement.", "HSE06": 0.64, "HISS": 0.9, "TASK": 0.44, "r²SCAN": 0.38}], "agreement": {"margin": 0.05, "HISS against HSE06": {"on_each_member's_sign": {"agree": 2, "disagree": 0}, "on_each_pair's_order": {"agree": 1, "disagree": 0}, "mean_difference": 0.27, "mean_absolute_difference_as_percent_of_the_mean_size": 25.7, "mean_absolute_difference_in_changes_between_members_as_percent_of_their_mean_size": 2.4}, "TASK against HSE06": {"on_each_member's_sign": {"agree": 2, "disagree": 0}, "on_each_pair's_order": {"agree": 1, "disagree": 0}, "mean_difference": -0.09, "mean_absolute_difference_as_percent_of_the_mean_size": 10.5, "mean_absolute_difference_in_changes_between_members_as_percent_of_their_mean_size": 26.8}, "r²SCAN against HSE06": {"on_each_member's_sign": {"agree": 2, "disagree": 0}, "on_each_pair's_order": {"agree": 1, "disagree": 0}, "mean_difference": -0.29, "mean_absolute_difference_as_percent_of_the_mean_size": 27.6, "mean_absolute_difference_in_changes_between_members_as_percent_of_their_mean_size": 7.3}}}]}